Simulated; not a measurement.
{"formula": "CrAlB", "space_group": "Cmcm", "property": "plasma frequency and Fermi velocity", "method": {"name": "r²SCAN", "program": "The DFT code and BoltzTraP2 26.3.1", "known_error": "In our tests on 28 metals, its plasma frequencies missed the measured ones by 13% in the median and were mostly too high, most of all in the magnets Fe and FeSn, at 1.7 and 2.6 times the measured."}, "notes": ["BoltzTraP2 interpolated the bands from 10527 irreducible k-points. The sums over the Fermi surface are at 300 K, without spin–orbit coupling. The plasma frequency is Drude's, unscreened. All electrons are taken to have one mean free path λ, which isn't calculated. Correlations that make electrons heavier are left out.", "The remaining notes are on the crystal's structure and ground state.", "r²SCAN puts the magnetic metals Cr, Fe and Co too low in energy beside many of their compounds, so one that has been made can seem unstable, most of all where that element is among its competing phases."], "values": {"plasma_frequency_eV": 1.93, "rms_fermi_velocity_1e5_m_per_s": 2.25, "resistivity_times_mean_free_path_1e-16_ohm_m2": 33.2, "lowest_plasma_frequency_eV": 1.17, "highest_plasma_frequency_eV": 2.51, "resistivity_times_mean_free_path_along_best_axis_1e-16_ohm_m2": 19.2, "resistivity_times_mean_free_path_along_worst_axis_1e-16_ohm_m2": 92.3}, "structure": {"cell": {"a": 2.983, "b": 13.81, "c": 2.947}, "sites": [["Cr", "4c", 0, 0.084, 0.25], ["Al", "4c", 0, 0.3085, 0.25], ["B", "4c", 0, 0.4673, 0.25]], "relaxed_in": "r²SCAN", "starting_structure": "a calculated one, made by putting other elements into a structure from the Materials Project or the Crystallography Open Database and relaxing it with the learned potential PET-OMat"}, "ground_state": {"method": "r²SCAN", "program": "dft", "energy_above_hull_meV_per_atom": 1, "magnetic_order": "none"}, "notes_on_the_results": {"notes": ["The plasma frequency is 2.51 eV along a, 1.87 along c and 1.17 along b, with a root mean square of 1.93. On their own k-mesh, these sums have 0.28 states per eV and atom at the Fermi level.", "The resistivity times λ is 19.2 × 10⁻¹⁶ Ω m² along a, 36.6 along c and 92.3 along b, with a harmonic mean of 33.2."]}, "run_times": {"this_property": ["r²SCAN single point with band energies, 5 runs (6 atoms, 720 k-points): from 9 s (bands at 215 k-points) to 12 s (bands at 320 k-points) on 4 vCPUs (AMD EPYC), summing to 55 s.", "r²SCAN single point with band energies, 8 runs (6 atoms, 720 k-points): from 7 s (bands at 585 k-points) to 12 s (bands at 1,932 k-points) on 16 vCPUs (AMD EPYC), summing to 76 s.", "BoltzTraP2, band interpolation and Boltzmann transport, 3 runs (6 atoms, 5 bands): from 4 s (215 irreducible k-points) to 15 s (1,356 irreducible k-points) on 4 vCPUs (AMD EPYC), summing to 24 s.", "BoltzTraP2, band interpolation and Boltzmann transport, 2 runs (6 atoms, 5 bands): 52 s (3,864 irreducible k-points) and 8.6 min (10,527 irreducible k-points) on 32 vCPUs.", "Together these used 5.5 vCPU-hours."]}}